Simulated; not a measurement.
{"formula": "Hf3FeGa3", "space_group": "C2/m", "property": "altermagnetism and spin splitting", "method": {"name": "r²SCAN", "program": "dft", "known_error": "Its classing of a given order agreed with a second analysis for all 137 antiferromagnets in our tests, so it is as sure as the calculated order and structure."}, "notes": ["The values leave out spin–orbit coupling.", "The remaining notes are on the crystal's structure and ground state.", "r²SCAN puts the magnetic metals Cr, Fe and Co too low in energy beside many of their compounds, so one that has been made can seem unstable, most of all where that element is among its competing phases.", "r²SCAN can give a metal moments that are too large, or that the real one lacks, and can choose the wrong order."], "structure": {"cell": {"a": 10.129, "b": 3.907, "c": 13.116, "beta": 109.49}, "sites": [["Hf", "4i", 0.0231, 0, 0.3765], ["Hf", "4i", 0.1088, 0, 0.9226], ["Hf", "4i", 0.24, 0, 0.2299], ["Fe", "4i", 0.2653, 0, 0.6001], ["Ga", "4i", 0.372, 0, 0.4547], ["Ga", "4i", 0.3838, 0, 0.9251], ["Ga", "4i", 0.4748, 0, 0.7695]], "relaxed_in": "r²SCAN", "starting_structure": "a calculated one from the Alexandria database"}, "values": {"is_altermagnet": false, "largest_spin_moment_within_a_sphere_μB": 2.47}, "ground_state": {"method": "r²SCAN", "program": "dft", "energy_above_hull_meV_per_atom": 56, "magnetic_order": "antiferromagnetic"}, "notes_on_the_results": {"notes": ["In the calculated order, spins are parallel out to 3.91 Å, and opposed in all of the Fe–Fe pairs at 5.13 Å and in all at 5.43 Å. The real crystal's pattern can be another.", "It isn't an altermagnet, since a translation takes one spin's atoms to the other's, which makes the two spins' bands the same at every k-point. None of the orders that were searched is one.", "The remaining notes are on the crystal's structure and ground state.", "Against the structure on which the magnetic orders were first compared, the lowest one's relaxation shifts atoms by up to 0.04 Å."]}}